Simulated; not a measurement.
{"formula": "MgMnTe2", "space_group": "R3m", "property": "refractive index and optical absorption", "method": {"name": "r²SCAN+rVV10 by independent particles, moved to HSE06's gap, without excitons, local fields, phonons or spin–orbit coupling", "program": "dft", "known_error": "We have no test on magnets, and in our tests on 54 other crystals with direct gaps over 1.2 eV, it missed the refractive index measured below the gap by 3% on average."}, "notes": ["In a magnet one shift for all transitions is crude, and those within an ion's own shell, which colour many such crystals, are missing. Its magnetic order, with its orbitals, has less symmetry than the given structure, and so adds to any difference between polarisations. Domains, or warmth, would average that part out. If p, d or f levels of Te form a band edge, spin–orbit coupling mixes them, which can brighten a weak or forbidden transition, though not one that parity forbids, and can shrink the spread between polarisations.", "Spin–orbit coupling, which is left out, narrows the band gap by an estimated 0.12 eV, and may move the onsets by as much.", "The onsets share the error of HSE06's gap. In our tests on eight chalcogenides of divalent manganese, HSE06 missed the measured gap by 0.3 eV on average, and was about 1 eV too narrow in the one oxide.", "The remaining notes are on the crystal's structure and ground state.", "A non-collinear magnetic order, of which none was calculated, may be lower.", "Without a U, the gap in r²SCAN+rVV10 of a compound with moments on an open d shell can be several times too narrow.", "With spin–orbit coupling a gap in r²SCAN+rVV10 is usually too narrow, so it needn't be nearer the real one than the gap without.", "r²SCAN+rVV10 can choose the wrong magnetic order, or give one to a crystal that really has none."], "caution": "Some of these results are doubtful; see the notes after them.", "structure": {"cell": {"a": 4.499, "c": 22.043}, "sites": [["Mg", "3a", 0, 0, 0], ["Mn", "3a", 0, 0, 0.4995], ["Te", "3a", 0, 0, 0.1267], ["Te", "3a", 0, 0, 0.6231]], "relaxed_in": "r²SCAN+rVV10", "starting_structure": "a calculated one from the Alexandria database"}, "values": {"refractive_index_at_long_wavelengths": 2.33, "electronic_permittivity": 5.43, "refractive_index_at_589_nm": 2.48, "refractive_index_at_589_nm_by_polarisation": {"across c": 2.48, "along c": 2.46}, "birefringence_at_long_wavelengths": 0.028, "birefringence_at_589_nm": 0.045, "abbe_number": 12, "onset_of_direct_absorption_at_1_per_μm_eV": 3.36, "onset_above_band_gap_eV": 0.34, "onset_of_direct_absorption_at_10_per_μm_eV": 3.6, "direct_absorption_at_589_nm_per_μm": 0, "efficiency_of_an_ideal_solar_cell_0.5_μm_thick_by_direct_absorption_percent": 1.8}, "ground_state": {"method": "r²SCAN+rVV10", "program": "dft", "energy_above_hull_meV_per_atom": 23, "magnetic_order": "antiferromagnetic"}, "notes_on_the_results": {"notes": ["Every transition is moved up by 0.89 eV, which makes the least direct gap 3.21 eV, as in HSE06. The band gap in HSE06 is 3.01 eV, and without phonons nothing is absorbed between the two.", "The transition across r²SCAN+rVV10's least direct gap is forbidden or nearly so: its Kane energy 2|p|²/m is under 0.01 eV. The first transition at that point whose mean Kane energy is 1 eV or more lies 0.62 eV higher.", "Some polarisation reaches 1 per μm at 3.31 eV, and at 3.52 eV all of them do, a spread of 0.21 eV. By axis, it is first reached at 3.34 eV across c and 3.50 eV along c.", "Up to 10 eV, the mean ε₂, smoothed by 0.1 eV, has a peak of 11 at 6.2 eV.", "Sunlight (AM1.5G) offers 1.8 mA/cm² above the band gap of 3.01 eV, of which a film 500 nm thick on a mirror, with no reflection at its front, absorbs 0.7 by direct transitions. With only the radiative loss of a perfect absorber with that gap, a film's efficiency would be 1.8%.", "The order of its spins splits polarisations that the given structure makes alike, so the spread of the onsets is unsure, and the birefringence may owe something to that order.", "The remaining notes are on the crystal's structure and ground state.", "In its magnetic order, a distortion strains the crystal by up to 0.4%, which is averaged out in the structure that is given."]}, "run_times": {"this_property": ["HSE06 single point with band energies (8 atoms, 36 k-points, bands at 7 k-points, spin-polarised): 59 s on 16 vCPUs (AMD EPYC).", "r²SCAN+rVV10 single point with independent-particle optics (8 atoms, 160 k-points, 80-point k-mesh for the optics, 112 bands, k·p interpolation between the k-points, spin-polarised): 58 s on 16 vCPUs (AMD EPYC).", "r²SCAN+rVV10 single point with independent-particle optics (8 atoms, 160 k-points, 1 k-point for the optics, 27 empty bands, spin-polarised): 33 s on 16 vCPUs (AMD EPYC).", "Together these used 40 vCPU-minutes."]}}